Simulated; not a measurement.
{"formula": "K3InF4", "space_group": "Pmn2_1", "property": "spin–orbit splittings at the band edges", "method": {"name": "r²SCAN with spin–orbit coupling", "program": "dft", "known_error": "In our tests on 11 semiconductors with no atom heavier than tellurium, r²SCAN's split-off energies were typically 5% under the measured ones (in Carrier and Wei, arXiv:cond-mat/0403409), while its gaps are usually too narrow, and its spin splittings have had only one test against measurement (Sakano et al., arXiv:1205.3005)."}, "notes": ["The bands, and so the gap, were made self-consistent with spin–orbit coupling, with no atom moved.", "Coordinates of k are in the reciprocal axes of the conventional cell.", "The remaining notes are on the crystal's structure and ground state.", "The gap of a halide in r²SCAN is typically 25 to 35% too narrow, by our tests."], "structure": {"cell": {"a": 10.377, "b": 5.406, "c": 5.565}, "sites": [["K", "2a", 0, 0.2343, 0], ["K", "4b", 0.2514, 0.2558, 0.4908], ["In", "2a", 0, 0.7373, 0.526], ["F", "2a", 0, 0.1435, 0.4748], ["F", "2a", 0, 0.7238, 0.1355], ["F", "4b", 0.2495, 0.2386, 0.9745]], "relaxed_in": "r²SCAN", "starting_structure": "a calculated one from the Alexandria database"}, "values": {"r²SCAN_gap_without_the_coupling_eV": 3.61, "r²SCAN_gap_with_the_coupling_eV": 3.59, "valence_top_at": "zone-boundary point k = (0.5, 0.5, 0.5)", "conduction_bottom_at": "near k = (0.17, 0.5, 0)", "valence_spin_splitting_meV": 0, "conduction_spin_splitting_meV": 9, "conduction_spin_splitting_coefficient_α_eV_Å": 0.17}, "ground_state": {"method": "r²SCAN", "program": "dft", "energy_above_hull_meV_per_atom": 71, "magnetic_order": "none"}, "notes_on_the_results": {"notes": ["Without the coupling, neither edge is a threefold level that lies clear of the other bands, so no split-off energy is given.", "Spins at the valence edge: the band's two branches lie within 1 meV of each other. At the zone-boundary point k = (0.5, 0.5, 0.5) the level is fourfold, or nearly, so no one linear coefficient describes it.", "Spins at the conduction edge: the band's two branches lie 9.1 meV apart. The edge lies 0.101 Å⁻¹ from the zone-boundary point k = (0, 0.5, 0), where time reversal makes them meet, and 4.4 meV lower than the band there. Near that point they part by 2αk, with a linear coefficient α of 0.17 eV Å along [0 1 0] and next to nothing across it. The edge was found in a direction in which α is under 0.05 eV Å. The spins keep mostly to one axis, along [1 0 0]. Their component along it makes up 93% of their squared length, with each direction of k weighted by its splitting squared. Rashba's pattern makes up 75% of the spins' squared length, with the same weights."]}, "run_times": {"this_property": ["r²SCAN+SOC single point with band energies (16 atoms, 36 k-points, with a search for the band edges over many further k-points): 70 s on 16 vCPUs (Intel Xeon)."]}}